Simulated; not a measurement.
{"formula": "TaW", "space_group": "Imma", "property": "surface energy and work function", "of": {"face": "(1 0 1)", "termination": "W, with Ta at 0.76 Å beneath it as cut"}, "method": {"name": "r²SCAN on a slab", "program": "dft", "known_error": "In our r²SCAN tests, work functions were 0.2 eV too low on average and up to 0.7 (37 faces of 16 crystals), and five elements' mean surface energies within 21% of measurement; compounds' are untested."}, "notes": ["The surface stress is rough: in our test on one face of a metal, it went from 0.8 to 1.9 N/m with the mesh and the thickness.", "The slab is bare and stoichiometric. A learned potential (PET-OMat) chose its cut and starting positions, from which r²SCAN relaxed it. A reconstruction may have been missed, and no other thickness was tried.", "The values leave out spin–orbit coupling."], "structure": {"cell": {"a": 3.219, "b": 4.527, "c": 9.244}, "sites": [["Ta", "4e", 0, 0.25, 0.12], ["W", "4e", 0, 0.25, 0.6306]], "relaxed_in": "r²SCAN", "starting_structure": "a calculated one from the Open Quantum Materials Database", "slab": {"atoms": 20, "thickness_A": 15.2, "surface_cell": {"a": 4.53, "b": 5.39, "gamma": 114.8}}}, "values": {"surface_energy_J_per_m2": 3.55, "work_function_eV": 3.9, "tensile_surface_stress_averaged_over_directions_N_per_m": 3.8, "outer_atoms_move_out_from_slab_middle_A": {"W": -0.2}}, "ground_state": {"method": "r²SCAN", "program": "dft", "energy_above_hull_meV_per_atom": 0, "magnetic_order": "none"}, "notes_on_the_results": {"notes": ["The cut breaks 27.1 Ta–W (2.78 to 2.82 Å), 22.6 W–W (2.73 to 3.31 Å) and 13.5 Ta–Ta (2.89 to 3.22 Å) bonds per nm², for the two new faces together."]}, "run_times": {"this_property": ["The learned potential PET-OMat, first guess at the structure, which DFT may not use (4 atoms): 7 s on 4 vCPUs (Intel Xeon).", "The learned potential PET-OMat, screening and relaxations of candidate slabs, 4 runs (at most 112 atoms): from 19 s (1 face) to 66 s (13 faces) on 16 vCPUs, summing to 2.2 min.", "r²SCAN relaxation in a fixed cell, 4 runs (cell with vacuum): from 13 s (12 atoms, 96 k-points, 5 steps) to 66 s (16 atoms, 84 k-points, 5 steps) on 16 vCPUs, summing to 2.1 min.", "r²SCAN single point, 4 runs: from 39 s (4 atoms, 3,168 k-points) to 60 s (12 atoms, 204 k-points, cell with vacuum) on 4 vCPUs (AMD EPYC), summing to 3.5 min.", "r²SCAN single point, 3 runs: from 19 s (4 atoms, 4,624 k-points) to 31 s (20 atoms, 144 k-points, cell with vacuum) on 16 vCPUs (AMD EPYC), summing to 79 s.", "Together these used 1.7 vCPU-hours.", "These runs were for 4 cuts of its faces together."]}}